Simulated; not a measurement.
{"material": "amorphous Ti₆₂Ta₂₆Al₆Zr₆ oxide", "family": "amorphous high-κ oxides", "design": {"base": "Ti", "second": "Ta", "second_percent": 26, "third": "Al", "third_percent": 6, "fourth": "Zr", "fourth_percent": 6, "nitrogen": 0}, "nominal_atomic_percent": {"Al": 1.94, "O": 67.74, "Ta": 8.39, "Ti": 20.0, "Zr": 1.94}, "method": "One cell of this glass, which learned potentials quenched from the melt and DFT then relaxed. One cell's values scatter about the glass's. Springs kept the hot anions from pairing. So fast a quench leaves more disorder than a real glass has, and the composition may really crystallise or unmix. VASP then calculated the cells in r²SCAN+rVV10 at one k-point, without spin. A cell counts as relaxed if no force is over 0.15 eV/Å. A learned potential proposes how the ions follow a strain or a field, and directions in which it slides are pinned. That can leave one cell's modulus a fifth too high. The moduli are Voigt's averages, an upper bound. Neighbours are counted within 1.32 times the cation's usual distance to its three nearest anions, and their means are over the cations. The mean bond length averages each kind of bond's median. The formation energy is from the elements' crystals and molecules, whose runs had their own cutoff and k-meshes, with no correction. The electrons' responses are plain r²SCAN's. The spectrum is of independent electrons on a finer mesh, with the empty bands raised by HSE06's shift. Tauc's line is fitted where α is 30,000 to 200,000 per cm, and no gap is given where it ends well below the cells' lowest transitions. The index is at 633 nm, from ε∞ in a finite field, with that spectrum's dispersion.", "check_against_measurements": {"summary": "Against measurements on dense films and bulk glasses of oxides and oxynitrides, this method's mean error, and its root-mean-square error in a change, were: density 1% low and 5% (45 cases); Young's modulus 18% low and 21% (29 cases); index 1% high and 3% (34 cases); dielectric constant κ 3% low and 37% (76 cases); Tauc gap 13% low and 23% (31 cases, and 1 with no value). Over amorphous materials of all sorts, they were 1% high and 2% for 50 bond lengths, and 1% high and 13% for 53 coordination numbers. No formation energy or thermal conductivity was compared.", "properties": {"density": {"bar": "met", "least_change_taken_as_resolved": "12%"}, "Young's modulus": {"bar": "missed, with an error in a change of 21% (23% among films), against a bar of 11% and 64% for predicting no change", "least_change_taken_as_resolved": "26%"}, "refractive index": {"bar": "missed, with an error in a change of 4.1% among films, against a bar of 3.5% and 19% for predicting no change", "least_change_taken_as_resolved": "7%"}, "dielectric constant κ": {"bar": "missed, with an error in a change of 37% (45% among films), against a bar of 15% and 90% for predicting no change", "least_change_taken_as_resolved": "57%"}, "Tauc gap": {"bar": "missed, with an error in a change of 23%, against a bar of 9% and 39% for predicting no change", "least_change_taken_as_resolved": "26%"}, "mean bond length": {"bar": "missed, with an error in a change of 2.7% among films, against a bar of 2% and 22% for predicting no change", "least_change_taken_as_resolved": "4%"}, "mean coordination number": {"bar": "missed, with an error in a change of 13% (15% among films), against a bar of 10% and 69% for predicting no change", "least_change_taken_as_resolved": "17%"}}}, "atoms_in_the_cell": {"Al": 2, "O": 67, "Ta": 8, "Ti": 20, "Zr": 2}, "density_g_per_cm3": 5.141, "youngs_modulus_gpa": 110.153, "mean_coordination": 5.594, "mean_bond_length_angstrom": 1.951, "formation_energy_ev_per_atom": -3.231, "bulk_modulus_gpa": 100.671, "shear_modulus_gpa": 41.8, "failures": [], "structure_from_the_learned_potential": {"cubic_cell_side_angstrom": 10.634, "positions_angstrom": {"Al": [[4.786, 3.979, 8.381], [2.973, 9.569, 1.958]], "O": [[7.323, 0.996, 5.854], [9.421, 6.251, 4.03], [5.135, 3.669, 1.194], [10.041, 1.038, 4.392], [2.715, 0.191, 3.139], [8.996, 2.191, 8.082], [6.605, 1.171, 8.627], [9.848, 10.617, 7.05], [7.421, 10.625, 3.162], [6.866, 8.13, 1.938], [10.424, 8.538, 9.555], [6.015, 9.364, 6.784], [2.95, 4.683, 0.668], [8.523, 8.635, 5.356], [4.5, 6.472, 4.123], [5.411, 4.247, 3.57], [7.632, 4.801, 1.211], [0.52, 5.829, 10.338], [3.346, 0.877, 0.476], [1.902, 1.855, 5.051], [5.493, 1.651, 3.567], [4.759, 9.452, 1.775], [0.308, 1.097, 1.655], [2.867, 7.348, 0.194], [4.471, 8.299, 8.418], [1.537, 9.563, 0.881], [5.58, 4.629, 6.811], [6.677, 6.95, 9.761], [6.817, 6.241, 4.913], [1.013, 7.019, 4.666], [0.255, 0.735, 9.462], [2.942, 5.49, 5.844], [4.101, 0.121, 8.512], [6.198, 1.134, 0.949], [8.896, 6.932, 0.826], [1.785, 6.948, 8.156], [3.441, 8.318, 5.962], [9.72, 3.415, 10.269], [9.915, 7.283, 7.251], [5.196, 6.346, 1.633], [3.13, 8.153, 3.052], [6.513, 4.099, 9.032], [6.842, 7.082, 7.372], [4.519, 2.657, 9.641], [0.609, 4.218, 4.928], [4.419, 0.418, 5.397], [0.811, 2.147, 7.086], [8.658, 10.034, 0.948], [3.698, 3.327, 5.1], [0.544, 9.406, 5.248], [10.489, 4.579, 1.993], [8.036, 9.476, 8.34], [9.933, 9.256, 2.931], [2.132, 10.499, 6.792], [0.674, 4.403, 7.886], [1.675, 2.615, 10.23], [5.817, 8.903, 4.277], [8.979, 5.602, 9.186], [2.385, 5.473, 2.902], [8.397, 4.699, 6.673], [4.173, 5.504, 8.998], [7.863, 3.682, 3.956], [3.272, 3.361, 7.603], [3.171, 2.812, 2.445], [6.106, 9.638, 10.173], [0.63, 7.135, 2.052], [8.499, 2.134, 2.013]], "Ta": [[3.48, 1.653, 3.919], [9.403, 0.671, 2.695], [0.069, 2.571, 8.873], [7.444, 5.37, 8.154], [0.537, 5.423, 3.547], [2.034, 3.526, 6.279], [5.206, 0.848, 9.81], [6.832, 8.022, 5.651]], "Ti": [[8.245, 5.062, 4.889], [3.353, 7.007, 9.061], [3.788, 9.95, 6.845], [0.617, 0.546, 5.855], [7.039, 6.594, 0.879], [6.21, 0.293, 4.645], [0.225, 6.11, 8.432], [10.175, 8.253, 4.44], [6.272, 8.526, 8.68], [2.878, 7.184, 4.782], [1.821, 6.142, 0.977], [6.863, 10.038, 1.363], [4.702, 4.901, 5.274], [8.054, 0.765, 7.532], [9.432, 4.944, 0.513], [5.048, 7.915, 2.773], [4.226, 4.858, 2.298], [1.382, 0.727, 0.258], [9.75, 8.945, 7.965], [3.334, 2.874, 0.477]], "Zr": [[10.203, 8.503, 0.943], [6.707, 2.99, 2.32]]}}, "structure_relaxed_by_dft": {"cubic_cell_side_angstrom": 10.625, "positions_angstrom": {"Al": [[4.732, 3.957, 8.408], [3.061, 9.747, 1.84]], "O": [[7.399, 0.964, 5.83], [9.486, 6.234, 4.076], [5.18, 3.606, 1.162], [10.112, 0.903, 4.431], [2.79, 0.183, 3.209], [8.901, 2.284, 8.154], [6.528, 1.183, 8.539], [9.807, 0.142, 7.2], [7.473, 0.005, 3.127], [6.889, 8.142, 1.9], [10.34, 8.474, 9.419], [5.904, 9.289, 6.692], [2.931, 4.618, 0.641], [8.185, 8.379, 5.13], [4.86, 6.861, 4.432], [5.395, 4.354, 3.539], [7.654, 4.805, 1.266], [0.509, 5.839, 10.314], [3.315, 0.784, 0.572], [1.899, 1.846, 5.091], [5.52, 1.681, 3.563], [4.85, 9.543, 1.677], [0.352, 1.056, 1.695], [2.871, 7.337, 0.068], [4.431, 8.321, 8.361], [1.547, 9.534, 0.84], [5.562, 4.507, 6.834], [6.705, 6.971, 9.726], [6.903, 5.943, 5.008], [1.079, 7.191, 4.536], [0.159, 0.753, 9.489], [3.094, 5.644, 5.78], [4.026, 0.104, 8.572], [6.262, 1.142, 0.907], [8.905, 6.928, 0.837], [1.677, 6.942, 8.041], [3.324, 8.45, 5.917], [9.761, 3.385, 10.378], [9.705, 7.127, 7.208], [5.195, 6.359, 1.67], [3.217, 8.2, 2.924], [6.443, 4.142, 9.102], [6.693, 7.026, 7.305], [4.471, 2.605, 9.649], [0.691, 4.348, 4.974], [4.464, 0.548, 5.49], [0.75, 2.132, 7.077], [8.749, 10.009, 0.986], [3.658, 3.405, 5.087], [0.102, 9.167, 5.835], [10.571, 4.61, 2.025], [7.996, 9.447, 8.151], [10.013, 9.179, 3.015], [2.123, 10.495, 6.763], [0.619, 4.366, 7.912], [1.695, 2.548, 10.206], [5.745, 9.109, 4.173], [8.932, 5.533, 9.24], [2.541, 5.562, 2.939], [8.399, 4.576, 6.772], [4.113, 5.522, 8.931], [7.871, 3.591, 4.025], [3.22, 3.365, 7.612], [3.2, 2.808, 2.455], [6.184, 9.641, 10.096], [0.695, 7.103, 1.979], [8.566, 2.126, 2.066]], "Ta": [[3.511, 1.683, 3.983], [9.433, 0.615, 2.723], [10.611, 2.591, 8.878], [7.394, 5.366, 8.168], [0.646, 5.521, 3.525], [1.991, 3.492, 6.277], [5.245, 0.818, 9.803], [6.471, 7.819, 5.482]], "Ti": [[8.39, 4.933, 4.985], [3.277, 7.023, 8.912], [3.838, 9.988, 6.88], [0.602, 0.512, 5.968], [7.051, 6.599, 0.861], [6.231, 0.306, 4.64], [0.126, 6.099, 8.404], [10.005, 8.181, 4.543], [6.276, 8.517, 8.568], [2.943, 7.264, 4.741], [1.87, 6.134, 0.895], [6.907, 10.046, 1.344], [4.799, 4.939, 5.276], [8.049, 0.786, 7.52], [9.456, 4.944, 0.555], [5.054, 8.004, 2.696], [4.265, 4.784, 2.173], [1.327, 0.707, 0.231], [9.748, 8.891, 7.767], [3.296, 2.788, 0.499]], "Zr": [[10.249, 8.484, 0.886], [6.788, 3.009, 2.348]]}}, "run_times": ["melt and quench on the learned potential PET-MAD-S 1.6 (with VASP's single points, to correct its pressure), 6 runs (96 to 100 atoms): 7,354 to 8,435 s each on 4 vCPUs (AMD EPYC).", "r²SCAN+rVV10 relaxation in VASP, 6 runs (96 to 100 atoms): 483 to 4,111 s each on 16 vCPUs (AMD EPYC, Intel Xeon).", "r²SCAN response to a field in VASP, 4 runs (99 to 100 atoms): 1,013 to 2,225 s each on 16 vCPUs (AMD EPYC, Intel Xeon).", "r²SCAN+rVV10 force constants in VASP, 4 runs (99 to 100 atoms): 497 to 1,545 s each on 16 vCPUs (AMD EPYC, Intel Xeon).", "r²SCAN+rVV10 elastic constants in VASP, 5 runs (99 to 100 atoms): 809 to 2,071 s each on 16 vCPUs (AMD EPYC, Intel Xeon).", "HSE06 levels in VASP, 4 runs (99 to 100 atoms): 225 to 465 s each on 16 vCPUs (AMD EPYC, Intel Xeon).", "r²SCAN optical spectrum in VASP, 4 runs (99 to 100 atoms): 757 to 1,057 s each on 16 vCPUs (AMD EPYC).", "r²SCAN+rVV10 elastic constants in VASP, with no result: 1,020 s on 16 vCPUs (Intel Xeon)."]}